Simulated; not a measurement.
{"formula": "Cu3MgNi4O12", "space_group": "Im-3", "property": "plasma frequency and Fermi velocity", "method": {"name": "r²SCAN+U (U = 3 eV on Cu and 2.4 eV on Ni)", "program": "The DFT code and BoltzTraP2 26.3.1", "known_error": "In our tests on 28 metals, its plasma frequencies missed the measured ones by 13% in the median and were mostly too high, most of all in the magnets Fe and FeSn, at 1.7 and 2.6 times the measured."}, "notes": ["BoltzTraP2 interpolated the bands from 76 irreducible k-points. The sums over the Fermi surface are at 300 K, without spin–orbit coupling. The plasma frequency is Drude's, unscreened. All electrons are taken to have one mean free path λ, which isn't calculated. Correlations that make electrons heavier are left out.", "These figures depend on the U, and this method can leave a real Mott insulator metallic.", "These are the figures of the magnetic order that is given, and can change much with that order.", "The remaining notes are on the crystal's structure and ground state.", "r²SCAN+U can choose the wrong magnetic order, or give one to a crystal that really has none."], "caution": "The crystal's structure or ground state is in some doubt; see the notes after the results.", "values": {"plasma_frequency_eV": 2.58, "rms_fermi_velocity_1e5_m_per_s": 3.61, "resistivity_times_mean_free_path_1e-16_ohm_m2": 27.4, "spin_polarisation_of_current_percent": 100}, "structure": {"cell": {"a": 7.116}, "sites": [["Cu", "6b", 0, 0.5, 0.5], ["Mg", "2a", 0, 0, 0], ["Ni", "8c", 0.25, 0.25, 0.25], ["O", "24g", 0, 0.1721, 0.3054]], "relaxed_in": "r²SCAN+U (U = 3 eV on Cu and 2.4 eV on Ni)", "starting_structure": "a calculated one from the Alexandria database"}, "ground_state": {"method": "r²SCAN+U", "program": "dft", "energy_above_hull_meV_per_atom": 128, "magnetic_order": "ferromagnetic"}, "notes_on_the_results": {"notes": ["The mean plasma frequency is 2.58 eV for the majority spin and 0.00 eV for the minority spin, which add in squares. In these sums the two spins have 0.18 and 0.00 states per eV and atom. With one relaxation time, the current's spin polarisation is 100%, in favour of the majority spin.", "The remaining notes are on the crystal's structure and ground state.", "The crystal comes out as a metal with its U, which suits insulators: a U favours moments, and an order of charges or orbitals that would open a gap can be missed."]}, "run_times": {"this_property": ["r²SCAN+U single point with band energies, 3 runs (20 atoms, 8×8×8 k-mesh, spin-polarised): from 11 s (bands at 35 k-points) to 85 s (bands at 320 k-points) on 16 vCPUs, summing to 2.1 min.", "BoltzTraP2, band interpolation and Boltzmann transport, 2 runs (20 atoms, 9 bands): 5 s (35 irreducible k-points) and 5 s (76 irreducible k-points) on 4 vCPUs (Intel Xeon).", "Together these used 35 vCPU-minutes."]}}